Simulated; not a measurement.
{"formula": "CaAl2Si2O7(OH)2·H2O", "space_group": "Cmcm", "property": "a first look at the mean thermal expansion and, from orthorhombic up, each axis's", "method": {"name": "quasi-harmonic phonons in a learned potential, starting from the crystal as relaxed in r²SCAN", "program": "the learned potential PET-OMAD", "settings": {"potential": "PET-OMAD"}, "in_general": "The potential, not DFT, relaxes the crystal, whose phonons are calculated with it pulled and pushed. Grüneisen's relation gives the expansion, at the volume of 0 K. A potential's phonons can change erratically with strain. Which axis expands most is often wrong. The potential gives the forces and stresses. Our own scripts relax the crystal and take its compliance and force constants by finite differences, phonopy interpolates those, and the scripts sum over the modes."}, "values": {"mean_linear_thermal_expansion_at_300_K_by_a_learned_potential_in_10⁻⁶/K": null, "mean_linear_thermal_expansion_from_300_to_1000_K_by_a_learned_potential_in_10⁻⁶/K": null, "mean_Grüneisen_parameter_at_300_K_by_a_learned_potential": null, "thermal_pressure_coefficient_at_300_K_by_a_learned_potential_in_MPa/K": null, "Reuss_bulk_modulus_at_300_K_by_a_learned_potential_in_GPa": null, "heat_capacity_at_constant_pressure_at_300_K_by_a_learned_potential_in_J/(K·mol_of_atoms)": null, "thermal_expansion_along_a_at_300_K_by_a_learned_potential_in_10⁻⁶/K": null, "thermal_expansion_along_b_at_300_K_by_a_learned_potential_in_10⁻⁶/K": null, "thermal_expansion_along_c_at_300_K_by_a_learned_potential_in_10⁻⁶/K": null}, "structure": {"cell": {"a": 5.823, "b": 8.824, "c": 13.136}, "sites": [["Ca", "4c", 0, 0.1656, 0.25], ["Al", "8d", 0.25, 0.25, 0], ["H", "8f", 0, 0.0348, 0.5644], ["H", "8f", 0, 0.1645, 0.6882], ["Si", "8f", 0, 0.4826, 0.6327], ["O", "4c", 0, 0.4502, 0.25], ["O", "4c", 0, 0.8962, 0.25], ["O", "8f", 0, 0.1427, 0.552], ["O", "8f", 0, 0.3602, 0.0652], ["O", "16h", 0.2293, 0.3819, 0.6153]], "relaxed_in": "r²SCAN", "starting_structure": "a measured one from the Crystallography Open Database"}, "notes_on_the_results": {"notes": ["Thermal expansion, quasi-harmonic to first order, in the learned potential PET-OMAD, which learned PBEsol: not settled, since on a structure that the potential relaxed and DFT didn't, the crystal's phonons, averaged over its pulls and pushes, have an imaginary mode of 92i cm⁻¹ at q = (0, 11/12, 1/8), which has 59% of its kinetic energy on O. It may be unstable, or turn so under a slight strain, but a potential can also invent such a mode. Here q is in the reciprocal axes of the conventional cell."]}, "run_times": {"this_calculation": ["The learned potential PET-OMAD, relaxation (38 atoms): 14 s on 4 vCPUs (Intel Xeon).", "The learned potential PET-OMAD, relaxation, and quasi-harmonic phonons in supercells (38-atom unit cell): 5.4 min on 16 vCPUs (AMD EPYC).", "Together these used 88 vCPU-minutes."]}}